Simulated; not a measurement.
{"formula": "Mg8V5O16", "space_group": "P1", "property": "effective masses", "method": {"name": "r²SCAN+U without spin–orbit coupling or phonons, as the bare bands' conductivity masses, averaged over each edge's carriers at 300 K", "program": "The DFT code and BoltzTraP2 26.3.1"}, "notes": ["A carrier's mass is the harmonic mean over directions.", "The distance to the next band is the least at one k-point, among the states within 0.1 eV of the edge.", "The moments are held in their order, which a real crystal may have lost at 300 K. Another order, even of nearly the same energy, can halve or double a heavy mass.", "Values are capped at 50 mₑ. A heavier mass is only rough, and the interpolation's noise can make it far too light.", "These masses can depend strongly on the U, and with the same U two codes differed by a quarter in one of our tests. Real carriers in such a crystal may hop as small polarons, which are left out.", "The remaining notes are on the crystal's structure and ground state.", "In our tests on oxides, the gap in r²SCAN with a U missed measured ones by 0.5 eV on average, and was about as often too wide as too narrow.", "r²SCAN+U can choose the wrong magnetic order, or give one to a crystal that really has none."], "caution": "Some of these results are doubtful; see the notes after them.", "structure": {"cell": {"a": 5.954, "b": 5.962, "c": 10.108, "alpha": 73.96, "beta": 73.41, "gamma": 60.03}, "sites": [["Mg", "1a", 0, 0, 0], ["Mg", "1a", 0.0044, 0.4961, -0.0018], ["Mg", "1a", 0.2471, 0.2569, 0.2537], ["Mg", "1a", 0.3092, 0.3134, 0.5718], ["Mg", "1a", 0.4988, 0.5007, 1.0001], ["Mg", "1a", 0.5026, 0.9949, 0.0019], ["Mg", "1a", 0.6827, 0.6863, 0.4312], ["Mg", "1a", 0.7477, 0.7479, 0.747], ["V", "1a", -0.0041, 0.0006, 0.4975], ["V", "1a", 0.2422, 0.7433, 0.2563], ["V", "1a", 0.2612, 0.7476, 0.7459], ["V", "1a", 0.7363, 0.2589, 0.2487], ["V", "1a", 0.7473, 0.2571, 0.7514], ["O", "1a", 0.103, 0.1146, 0.6259], ["O", "1a", 0.128, 0.1206, 0.1256], ["O", "1a", 0.1118, 0.6636, 0.6261], ["O", "1a", 0.1408, 0.6276, 0.1256], ["O", "1a", 0.3324, 0.8933, 0.3754], ["O", "1a", 0.3762, 0.8554, 0.8775], ["O", "1a", 0.3895, 0.3712, 0.8752], ["O", "1a", 0.3649, 0.4, 0.3653], ["O", "1a", 0.6105, 0.6247, 0.6363], ["O", "1a", 0.622, 0.613, 0.127], ["O", "1a", 0.6201, 0.143, 0.1251], ["O", "1a", 0.6634, 0.1128, 0.6239], ["O", "1a", 0.8606, 0.3747, 0.8752], ["O", "1a", 0.8803, 0.8682, 0.8767], ["O", "1a", 0.8808, 0.3408, 0.3732], ["O", "1a", 0.8709, 0.9022, 0.3731]], "relaxed_in": "r²SCAN+U (U = 1 eV on V)", "starting_structure": "a calculated one from the Materials Project"}, "values": {"electron_mass_mₑ": "over 50", "electron_masses_by_direction_mₑ": {"at 3° from a": "over 50", "at 8° from the normal to the ac plane": "over 50", "at 16° from the normal to the ab plane": "over 50"}, "electron_density_of_states_mass_mₑ": 24, "effective_density_of_conduction_states_at_300_K_per_cm3": 2.9e+21, "distance_to_the_next_conduction_band_of_its_spin_eV": 0.17, "hole_mass_mₑ": "over 50", "hole_masses_by_direction_mₑ": {"along [1−10]": 40, "at 3° from [111]": "over 50", "at 2° from [11−1]": "over 50"}, "hole_density_of_states_mass_mₑ": 21, "effective_density_of_valence_states_at_300_K_per_cm3": 2.4e+21, "distance_to_the_next_valence_band_of_its_spin_eV": 0.01}, "ground_state": {"method": "r²SCAN+U", "program": "dft", "energy_above_hull_meV_per_atom": 44, "magnetic_order": "antiferromagnetic", "kind_of_order_is_decided_in_this_method": false}, "notes_on_the_results": {"notes": ["Electrons: 430 mₑ at 3° from a, 4300 at 8° from the normal to the ac plane and 6800 at 16° from the normal to the ab plane, with a harmonic mean of 1100. Their density-of-states mass, with all bands and valleys, is 24.0 mₑ. At the edge's own wavevector, the next band of its spin lies 0.19 eV higher. Among the states within 0.1 eV of the edge, that vertical distance falls to about 0.17 eV.", "Holes: 39.9 mₑ along [1−10], 220 at 3° from [111] and 410 at 2° from [11−1], with a harmonic mean of 94. Their density-of-states mass, with all bands and valleys, is 20.7 mₑ. At the edge's own wavevector, the next band of its spin lies 0.06 eV lower. Among the states within 0.1 eV of the edge, that vertical distance falls to about 0.01 eV.", "The gap of these bands, 0.73 eV, is well under HSE06's, 1.98, but HSE06 can overstate the gaps of such compounds, so either may be the nearer.", "The magnetic cell is twice as large as the crystal's primitive cell. That folds the bands, so the next band can be the same one, brought from another wavevector.", "The remaining notes are on the crystal's structure and ground state.", "The magnetic order is undecided, since the lowest states are too close to rank with confidence."], "on_the_method": {"known_error": "We have no test on magnets or on bands as narrow as its electrons' and holes', whose masses depend strongly on the functional and the U, and whose real carriers often hop as small polarons."}}, "run_times": {"this_property": ["r²SCAN+U single point with band energies, 7 runs (58 atoms, 80 k-points, spin-polarised): from 2.5 min (bands at 2 k-points) to 8.1 min (bands at 209 k-points) on 16 vCPUs (AMD EPYC), summing to 44 min.", "BoltzTraP2, band interpolation and Boltzmann transport (58 atoms, 20 bands, 227 irreducible k-points): 4 s on 4 vCPUs (AMD EPYC).", "Together these used 12 vCPU-hours."]}}